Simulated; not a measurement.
{"formula": "RbCaUI6", "space_group": "P-31c", "property": "Bader charges", "method": {"name": "r²SCAN+U (U = 1 eV on uranium), with Bader's analysis of the density", "program": "our DFT code", "known_error": "In our tests on over 100 crystals, our DFT code's and VASP's mean charges of an element differed by 0.01 e in the median, and by about 0.3 e at most, in perchlorates, where our DFT code's match a calculation with all the electrons."}, "notes": ["A Bader charge is not an oxidation state: in a salt it's usually smaller, and in an alloy it also counts how the atoms share the space.", "Our own script averages the atoms' charges, and gives any maximum of the density on a bond between two like atoms of a non-metal or metalloid to those atoms.", "The values leave out spin–orbit coupling.", "The remaining notes are on the crystal's structure and ground state.", "The ground state's moments on uranium are the spins alone, without the orbital moments that spin–orbit coupling brings. The real moments on uranium, and their order, may be quite different, or they may vanish.", "In our tests on UO₂, CeO₂ and CeF₃, the gap in r²SCAN+U was about 1 to 3 eV too narrow (against the measured gaps in Chen and Kaltsoyannis, J. Phys. Chem. C 126, 11426, 2022; Lukens et al., Chemical Science, 2023; and Itoh et al., Journal of Luminescence, 2009).", "With spin–orbit coupling a gap in r²SCAN+U is usually too narrow, so it needn't be nearer the real one than the gap without.", "r²SCAN+U can choose the wrong magnetic order, or give one to a crystal that really has none."], "caution": "The crystal's structure or ground state is in some doubt; see the notes after the results.", "structure": {"cell": {"a": 8.115, "c": 15.853}, "sites": [["Rb", "2b", 0, 0, 0], ["Ca", "2c", "1/3", "2/3", 0.25], ["U", "2d", "2/3", "1/3", 0.25], ["I", "12i", -0.0014, 0.3685, 0.6351]], "relaxed_in": "r²SCAN+U (U = 1 eV on uranium)", "starting_structure": "a calculated one from the Alexandria database"}, "values": {"mean_charges_e": {"Rb": 0.86, "Ca": 1.54, "U": 1.9, "I": -0.72}, "mean_basin_volumes_Å3": {"Rb": 31.9, "Ca": 14.8, "U": 24.5, "I": 58.3}}, "ground_state": {"method": "r²SCAN+U", "program": "our DFT code", "energy_above_hull_meV_per_atom": 16, "magnetic_order": "ferromagnetic", "kind_of_order_is_decided_in_this_method": false}, "notes_on_the_results": {"notes": ["The basins leave out 7% of the cell, where the density is under 0.001 electrons per bohr³.", "The remaining notes are on the crystal's structure and ground state.", "The magnetic order is undecided, since the lowest states are too close to rank with confidence. The spins lie 8.1 Å or more apart and hardly couple, so they would be paramagnetic at all but the lowest temperatures.", "The ground state's band edges weren't searched for again with spin–orbit coupling, so its gap with that may be too wide."]}, "run_times": {"this_property": ["Our DFT code, r²SCAN+U single point with Bader charges (18 atoms, 48 k-points, spin-polarised): 1.7 min on 16 vCPUs (Intel Xeon)."]}}